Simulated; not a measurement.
{"formula": "Cs2Cd3Br8", "space_group": "C2/m", "property": "orbital make-up of the electronic states", "method": {"name": "r²SCAN+rVV10, with Löwdin's projections of the states", "program": "our DFT code", "known_error": "In our tests on 61 crystals, our DFT code and VASP agreed within 0.05 eV on a centre and 1 point on a share nine times in ten, but another choice of orbitals often changes a share by 10 to 60% of itself, and typically moves a centre by 0.1 eV, or by 0.3 for an early metal's d and 0.7 for a metal's p."}, "notes": ["Our DFT code projects the states on free atoms' orbitals, made orthogonal by Löwdin's method, and our own script averages over energy, so counts and shares are approximate.", "A shell's centre is the mean energy of the middle 80% of its filled states, over all its element's atoms, and its marks are the means around their 10% and 90% points. Its count includes its share of the bonds, so a formally empty shell has one too.", "In our tests against measurement (in arXiv:1505.05245 and arXiv:2007.11150), r²SCAN put the d states of Zn and Cd 1.6 to 3.2 eV too high.", "Energies are from the valence-band top, and states are counted down to −17 eV. A shell may have gaps between its marks, so its centre is a mean and needn't be a level. Weight in a distant band can pull a mark far out, and the centre too.", "The shares of the highest filled and the lowest empty state are means over any states that are degenerate with them. Those within 0.3 eV can differ, since a flatter band nearby can outweigh that state.", "The empty d shell of Cs isn't projected on, so the other atoms' shares take in part of that weight.", "These states are calculated without spin–orbit coupling, which would split Br 4p and Cs 5p.", "The remaining notes are on the crystal's structure and ground state.", "The gap of a halide in r²SCAN+rVV10 is typically 25 to 35% too narrow, by our tests."], "caution": "Some of these results are doubtful; see the notes after them.", "values": {"filled_shells": {"Cs 5p": {"electrons_per_atom": 6.0, "centre_eV": -6.68, "lower_mark_eV": -6.9, "upper_mark_eV": -6.6}, "Cd 4d": {"electrons_per_atom": 10.0, "centre_eV": -6.92, "lower_mark_eV": -7.1, "upper_mark_eV": -6.8}, "Br 4p": {"electrons_per_atom": 5.7, "centre_eV": -1.16, "lower_mark_eV": -2.9, "upper_mark_eV": -0.3}}, "shares_within_0.3_eV_of_the_valence_band_top_percent": {"Br 4p": 97, "Cd 4d": 2, "the rest": 1}, "shares_within_0.3_eV_of_the_conduction_band_bottom_percent": {"Br 4p": 14, "the rest": 86}, "shares_of_the_highest_filled_state_percent": {"Br 4p": 97, "Cd 4d": 2, "the rest": 1}, "shares_of_the_lowest_empty_state_percent": {"Br 4p": 11, "the rest": 89}}, "structure": {"cell": {"a": 17.21, "b": 8.149, "c": 7.131, "beta": 106.63}, "sites": [["Cs", "4i", 0.2593, 0, 0.8289], ["Cd", "2a", 0, 0, 0], ["Cd", "4h", 0, 0.2591, 0.5], ["Br", "4i", 0.0945, 0, 0.3965], ["Br", "4i", 0.3956, 0, 0.5478], ["Br", "8j", 0.09, 0.2382, 0.8874]], "relaxed_in": "r²SCAN+rVV10", "starting_structure": "a calculated one from the Alexandria database"}, "ground_state": {"method": "r²SCAN+rVV10", "program": "our DFT code", "energy_above_hull_meV_per_atom": 57, "magnetic_order": "none"}, "notes_on_the_results": {"notes": ["The highest energy at which Cs 5p holds most of the states is −6.49 eV, and the next band begins 2.95 eV above that.", "The rest of the states lies in shells that aren't named, such as most elements' outer s, or in no orbital, as between the atoms. At the conduction-band bottom it is so large that the named shells are a poor description. Most metals' empty p shells aren't projected on, so their neighbours' counts and shares take in part of that weight."]}, "run_times": {"this_property": ["Our DFT code, r²SCAN+rVV10 single point with density of states (13 atoms, 4×4×4 k-mesh, 8×8×8 k-mesh for the density of states): 66 s on 16 vCPUs (Intel Xeon)."]}}